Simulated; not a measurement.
{"formula": "C18H15N3O4", "space_group": "P-1", "property": "orbital make-up of the electronic states", "method": {"name": "r²SCAN+rVV10, with Löwdin's projections of the states", "program": "our DFT code", "known_error": "In our tests on 61 crystals, our DFT code and VASP agreed within 0.05 eV on a centre and 1 point on a share nine times in ten, but another choice of orbitals often changes a share by 10 to 60% of itself, and typically moves a centre by 0.1 eV, or by 0.3 for an early metal's d and 0.7 for a metal's p."}, "notes": ["Our DFT code projects the states on free atoms' orbitals, made orthogonal by Löwdin's method, and our own script averages over energy, so counts and shares are approximate.", "A shell's centre is the mean energy of the middle 80% of its filled states, over all its element's atoms, and its marks are the means around their 10% and 90% points. Its count includes its share of the bonds, so a formally empty shell has one too.", "Energies are from the valence-band top, and states are counted down to −12 eV. A shell may have gaps between its marks, so its centre is a mean and needn't be a level. Weight in a distant band can pull a mark far out, and the centre too.", "The shares of the highest filled and the lowest empty state are means over any states that are degenerate with them. Those within 0.3 eV can differ, since a flatter band nearby can outweigh that state.", "The rest of the states lies in shells that aren't named, such as most elements' outer s, or in no orbital, as between the atoms.", "The remaining notes are on the crystal's structure and ground state.", "In a crystal of molecules, the gap in r²SCAN+rVV10 was typically 35 to 45% narrower than by G₀W₀ in our tests."], "caution": "Some of these results are doubtful; see the notes after them.", "values": {"filled_shells": {"C 2p": {"electrons_per_atom": 2.7, "centre_eV": -5.12, "lower_mark_eV": -9.6, "upper_mark_eV": -1.2}, "H 1s": {"electrons_per_atom": 0.7, "centre_eV": -5.78, "lower_mark_eV": -9.8, "upper_mark_eV": -2.9}, "O 2p": {"electrons_per_atom": 4.4, "centre_eV": -4.12, "lower_mark_eV": -7.8, "upper_mark_eV": -1.5}, "N 2p": {"electrons_per_atom": 3.1, "centre_eV": -4.78, "lower_mark_eV": -10.7, "upper_mark_eV": -1.1}}, "shares_within_0.3_eV_of_the_valence_band_top_percent": {"C 2p": 82, "N 2p": 17, "the rest": 1}, "shares_within_0.3_eV_of_the_conduction_band_bottom_percent": {"C 2p": 78, "O 2p": 14, "N 2p": 3, "H 1s": 1, "the rest": 4}, "shares_of_the_highest_filled_state_percent": {"C 2p": 85, "N 2p": 14, "the rest": 1}, "shares_of_the_lowest_empty_state_percent": {"C 2p": 78, "O 2p": 16, "N 2p": 2, "H 1s": 1, "the rest": 3}}, "structure": {"cell": {"a": 8.423, "b": 9.639, "c": 9.944, "alpha": 80.15, "beta": 68.23, "gamma": 81.57}, "sites": [["C", "2i", -0.0038, 0.2895, 0.3506], ["C", "2i", 0.1209, 0.6079, 0.7062], ["C", "2i", 0.1322, 0.614, 0.841], ["C", "2i", 0.1558, 0.0679, 0.3324], ["C", "2i", 0.1779, 0.6343, 0.2392], ["C", "2i", 0.1746, 0.092, 0.8437], ["C", "2i", 0.2196, 0.5045, 0.6199], ["C", "2i", 0.2382, 0.5114, 0.8925], ["C", "2i", 0.25, 0.5093, 0.0384], ["C", "2i", 0.23, 0.047, 0.961], ["C", "2i", 0.2367, 0.0203, 0.7222], ["C", "2i", 0.3303, 0.4068, 0.6697], ["C", "2i", 0.3363, 0.4071, 0.8079], ["C", "2i", 0.345, 0.9272, 0.9576], ["C", "2i", 0.3547, 0.901, 0.717], ["C", "2i", 0.4059, 0.8538, 0.8371], ["C", "2i", 0.4411, 0.2743, 0.4523], ["C", "2i", 0.422, 0.8269, 0.5885], ["H", "2i", 0.0583, 0.6965, 0.9058], ["H", "2i", 0.0828, 0.184, 0.8478], ["H", "2i", 0.1156, 0.0561, 0.4503], ["H", "2i", 0.106, 0.7335, 0.272], ["H", "2i", 0.1204, 0.5468, 0.3192], ["H", "2i", 0.1458, 0.9706, 0.2959], ["H", "2i", 0.2087, 0.5034, 0.5151], ["H", "2i", 0.1821, 0.1049, 0.0544], ["H", "2i", 0.1961, 0.0568, 0.6298], ["H", "2i", 0.2874, 0.0966, 0.2839], ["H", "2i", 0.3112, 0.635, 0.2281], ["H", "2i", 0.3454, 0.3187, 0.4053], ["H", "2i", 0.4157, 0.3268, 0.8499], ["H", "2i", 0.3875, 0.8906, 0.0492], ["H", "2i", 0.5076, 0.2412, 0.1627], ["O", "2i", 0.0426, 0.3093, 0.4475], ["O", "2i", 0.0438, 0.1745, 0.283], ["O", "2i", 0.1668, 0.624, 0.1003], ["O", "2i", 0.3259, 0.4147, 0.0948], ["N", "2i", 0.3491, 0.85, 0.4836], ["N", "2i", 0.4393, 0.3067, 0.5803], ["N", "2i", 0.4313, 0.7701, 0.3826]], "relaxed_in": "r²SCAN+rVV10", "starting_structure": "a measured one from the Crystallography Open Database"}, "ground_state": {"method": "r²SCAN+rVV10", "program": "our DFT code", "energy_above_hull_meV_per_atom": 252, "magnetic_order": "none"}, "notes_on_the_results": {"notes": ["What a shell has below the lowest energy that is counted, as in the 2s bands of N, O and F, is left out, so its count can be short. That limit may run through a band here, so the marks and centres of N 2p may depend on it.", "The remaining notes are on the crystal's structure and ground state.", "Its volume ends 7% smaller than in the measured structure from which it began. The calculation leaves out thermal and zero-point expansion."]}, "run_times": {"this_property": ["Our DFT code, r²SCAN+rVV10 single point with density of states (80 atoms, 36 k-points, 252-point k-mesh for the density of states): 6.5 min on 16 vCPUs (Intel Xeon)."]}}